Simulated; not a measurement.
{"material": "amorphous Co₇₅P₂₅", "nominal_atomic_percent": {"Co": 75.0, "P": 25.0}, "how_its_cells_were_made": "The learned potential PET-OMat-S 1.0 cooled 4 melts of about 100 atoms (starting temperature 1600 to 1700 K) at 17 to 18 K/ps, with its pressure corrected to DFT's, to 45% of their starting temperature, and then to 300 K in a few ps. VASP, in r²SCAN at one k-point, with collinear spin from a ferromagnetic start, then relaxed each glass's atoms and volume at 0 K. So fast a quench leaves more disorder than a real glass has, and the composition may really crystallise or unmix.", "cell": "Number 1 of 4. One cell's values scatter about the glass's.", "atoms_in_the_cell": {"Co": 75, "P": 25}, "structure": {"method": "A learned potential's quench, relaxed in r²SCAN by VASP.", "cubic_cell_side_angstrom": 10.278, "positions_angstrom": {"Co": [[6.67, 0.16, 3.94], [4.83, 1.1, 1.05], [5.2, 2.72, 9.39], [9.12, 10.14, 4.52], [4.49, 9.89, 6.76], [7.95, 1.8, 2.17], [1.59, 3.88, 7.28], [2.05, 4.76, 5.03], [3.66, 1.93, 7.52], [7.92, 1.29, 7.69], [7.61, 3.51, 9.08], [2.93, 8.14, 7.5], [1.8, 2.44, 5.57], [10.04, 1.3, 6.45], [6.41, 3.36, 7.0], [0.2, 8.61, 0.23], [7.99, 4.48, 1.19], [10.03, 3.92, 5.52], [7.94, 2.25, 5.05], [6.98, 6.76, 1.46], [1.71, 7.33, 1.84], [0.16, 5.86, 3.9], [3.57, 2.87, 3.86], [6.62, 7.25, 9.38], [7.77, 5.07, 5.09], [9.8, 0.02, 2.11], [9.72, 4.9, 8.0], [7.95, 6.75, 7.14], [1.35, 7.17, 5.95], [8.78, 9.02, 6.71], [4.44, 6.31, 8.69], [9.36, 7.49, 2.06], [3.68, 10.2, 9.15], [2.63, 5.13, 2.72], [3.04, 2.2, 10.02], [5.77, 5.85, 6.36], [10.22, 2.59, 1.28], [4.29, 3.5, 1.52], [3.34, 5.77, 6.65], [1.18, 0.59, 0.11], [6.57, 9.51, 8.31], [0.12, 7.48, 8.17], [3.08, 5.47, 0.33], [1.29, 0.6, 4.03], [7.01, 1.13, 10.01], [3.5, 9.4, 1.2], [8.99, 3.82, 3.27], [5.74, 5.04, 0.09], [3.57, 4.15, 8.6], [4.2, 0.44, 3.27], [1.92, 5.98, 8.37], [6.21, 6.89, 3.94], [8.94, 6.46, 10.11], [5.9, 8.96, 2.12], [8.58, 7.56, 4.58], [6.53, 8.46, 5.81], [1.09, 3.28, 3.42], [2.67, 7.81, 9.82], [3.96, 7.54, 2.95], [6.37, 4.6, 2.91], [2.76, 9.11, 4.88], [3.98, 3.71, 6.11], [9.72, 10.08, 8.69], [2.43, 1.49, 2.02], [4.41, 5.33, 4.32], [4.25, 7.48, 5.47], [1.28, 4.01, 9.67], [0.26, 5.1, 1.54], [1.96, 0.2, 6.89], [5.82, 2.23, 3.11], [5.36, 1.69, 5.48], [9.86, 2.28, 8.92], [7.96, 9.12, 0.46], [4.73, 7.42, 0.59], [0.54, 8.43, 3.78]], "P": [[5.24, 7.93, 7.51], [0.88, 6.49, 10.23], [8.04, 9.12, 2.79], [5.11, 8.96, 4.17], [9.09, 0.89, 0.24], [1.6, 1.86, 8.35], [6.57, 5.27, 8.31], [2.23, 6.9, 4.04], [6.43, 2.92, 0.97], [9.46, 4.15, 10.05], [8.71, 3.16, 7.07], [7.42, 0.2, 5.91], [8.26, 5.87, 3.05], [9.72, 1.79, 3.66], [5.74, 1.28, 7.84], [0.49, 9.27, 5.82], [5.65, 9.48, 0.03], [9.74, 6.1, 6.11], [4.75, 5.75, 2.03], [1.54, 9.38, 8.77], [1.57, 9.56, 2.13], [8.45, 8.24, 8.76], [5.93, 3.77, 4.88], [3.34, 0.94, 5.29], [2.05, 3.53, 1.36]]}}, "density": {"method": "The volume that VASP's r²SCAN gave after the learned potential's quench.", "known_error": "Against 31 measured amorphous metals it was 3% high on average, and its root-mean-square error in a change was 9%.", "g_per_cm3": 7.94}}